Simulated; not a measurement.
{"formula": "PdF2", "space_group": "P2_1/c", "property": "Bader charges", "method": {"name": "r²SCAN+rVV10, with Bader's analysis of the density", "program": "our DFT code", "known_error": "In our tests on over 100 crystals, our DFT code's and VASP's mean charges of an element differed by 0.01 e in the median, and by about 0.3 e at most, in perchlorates, where our DFT code's match a calculation with all the electrons."}, "notes": ["A Bader charge is not an oxidation state: in a salt it's usually smaller, and in an alloy it also counts how the atoms share the space.", "Our own script averages the atoms' charges, and gives any maximum of the density on a bond between two like atoms of a non-metal or metalloid to those atoms."], "caution": "The crystal's structure or ground state is in some doubt; see the notes after the results.", "values": {"mean_charges_e": {"Pd": 1.18, "F": -0.59}, "mean_basin_volumes_Å3": {"Pd": 16.2, "F": 12.0}}, "structure": {"cell": {"a": 4.103, "b": 3.761, "c": 5.624, "beta": 111.98}, "sites": [["Pd", "2a", 0, 0, 0], ["F", "4e", 0.272, 0.2358, 0.8178]], "relaxed_in": "r²SCAN+rVV10", "starting_structure": "a calculated one from the Open Quantum Materials Database"}, "ground_state": {"method": "r²SCAN+rVV10", "program": "our DFT code", "energy_above_hull_meV_per_atom": 74, "magnetic_order": "none"}, "notes_on_the_results": {"notes": ["The remaining notes are on the crystal's structure and ground state.", "The crystal lies 74 meV per atom above another structure of this formula, a measured one (COD 1008246) in space group Pa-3.", "Another structure of this formula, a measured one (COD 2310524) in space group P4_2/mnm, lies 56 meV per atom below the crystal.", "In our tests on compounds of Rh, Ir, Pd, Pt or Au with oxygen or a halogen, so narrow a gap in r²SCAN+rVV10 was typically 45 to 65% narrower than HSE06's, which may itself be too wide."]}, "run_times": {"this_property": ["Our DFT code, r²SCAN+rVV10 single point with Bader charges (6 atoms, 490 k-points): 13 s on 4 vCPUs (AMD EPYC)."]}}